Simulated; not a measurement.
{"material": "Hf0.5Zr0.5O2 with In on 12.5% of the cation sites and Ta on 12.5% of the cation sites, stress-free", "wanted": "its permittivity, stiffness and piezoelectric constants", "series": ["Hf0.5Zr0.5O2 with 4 X on cation sites and 4 Ta on cation sites, in a cell of 32 formula units, stress-free: the element X changes", "Hf0.5Zr0.5O2 with n In on cation sites and n Ta on cation sites, in a cell of 32 formula units, stress-free: the number n changes", "Fluorite oxides with 4 In on cation sites and 4 Ta on cation sites, in a cell of 32 formula units, stress-free: the host changes"], "method": "Plane-wave PAW DFT in our DFT code, at 0 K, in a neutral periodic cell of 32 formula units, Hf12Zr12In4Ta4O64, with a smooth cutoff centred at 570 eV (510 in HSE06). Structures were searched with the learned potential PET-MAD, and relaxed on the forces of r²SCAN+rVV10. The cations are in one fixed quasi-random arrangement. The search for the tetragonal phase leans against forms in which Hf and Zr lose their eighth bond, so such a form can lie lower. The cell's edges are relaxed and its angles held, but for the monoclinic one. Values in r²SCAN, PBEsol, LDA and HSE06 are each relaxed again in that functional, on its own lattice. Gaps are between the last filled and the first empty level on four k-points that include Γ, after a search for lower electronic states. Optical permittivities and Born charges are by perturbation theory, on k-points that our DFT code refines. The ions' harmonic response, the stiffness and the Berry phases are by finite differences on the k-point (¼, ¼, ¼), and in HSE06 on those four points.", "definitions": "Permittivities are relative and at fixed strain, stiffnesses are at fixed field, and piezoelectric constants are the proper ones. All are those of one domain, with no part from moving walls, hopping defects or a change of phase. Axes 1, 2 and 3 are x, y and z, which lie along or near each cell's a, b and c. In the polar phase a is the long axis, and c points along the polarisation as counted from the fluorite structure. The tetragonal phase has a cell like the fluorite's, and its fourfold axis is that of its largest shift, which is usually a. d33f is along c, with the plane across it clamped. A mean is a third of the trace. The effective polar frequency is that at which one vibration with all the Born charges' strength would give the ions' part of the permittivity. The shifts are means along axis 3, for a field or a strain along it, and linearity is tested only there. Coordinations are Hoppe's effective ones.", "known_errors": ["Mean errors of r²SCAN+rVV10 against measurements at room temperature, with marks that were set beforehand: monoclinic and polar fluorites' static permittivity, 17% on 4 values (mark 25%); bulk yttria-stabilised zirconia's static permittivity, 21% on 4 values (mark 20%) and 44% on 1 change with doping, which misses; doped tetragonal and cubic films' static permittivity, 41% on 6 values (mark 25%), which misses; yttria-stabilised zirconia's optical permittivity, 9% on 1 value (mark 10%).", "For HfO2 and its alloys alone, the sizes were off by these amounts: static permittivity −31 to +145% (8 values).", "For ZrO2 and its alloys alone, the sizes were off by these amounts: static permittivity −11 to +27% (6 values); optical permittivity +9% (1 value).", "Laboratories differ by up to about half on these permittivities. Stiffnesses, piezoelectric constants, strained films and uncompensated vacancies weren't checked against measurements.", "Against denser k-meshes, in one or two doped cells, the semilocal permittivities, stiffnesses and e33 moved by 0.2% at most, and the shears' e by under 2%, but the one k-point splits tetragonal HfO2's two equal principal values by up to 6%.", "In 16 polar cells VASP, along our DFT code's patterns of shifts, differed on average by 2.9% in the ions' part of ε33, 3.7% in e33 and 0.6% in C33.", "In 3 doped hafnias, the standard deviation between two or three quasi-random arrangements was 0 to 2% in the monoclinic phase's mean static permittivity, 1 to 5% in the polar one's, 18 to 39% in the tetragonal one's and 7 to 43% in e33.", "In 5 doped zirconias, the standard deviation between two or three quasi-random arrangements was 0 to 1% in the monoclinic phase's mean static permittivity, 1 to 10% in the polar one's, 2 to 7% in the tetragonal one's and 3 to 32% in e33."], "doubts": ["Some of these results are doubtful; see the notes after them."], "phases": {"polar orthorhombic (Pca2₁)": {"mean_static_permittivity": {"r²SCAN+rVV10": 23.4, "r²SCAN": 24.4, "PBEsol": 25.0, "LDA": 23.3, "HSE06": 23.8}, "static_permittivity_11_22_33": {"r²SCAN+rVV10": [20.6, 25.3, 24.4], "r²SCAN": [20.9, 26.7, 25.6], "PBEsol": [21.9, 27.5, 25.5], "LDA": [20.8, 25.6, 23.6], "HSE06": [20.1, 26.0, 25.1]}, "mean_optical_permittivity": {"r²SCAN+rVV10": 4.95, "r²SCAN": 4.92, "PBEsol": 5.41, "LDA": 5.41, "HSE06": 4.59}, "e33_C_per_m2": {"r²SCAN+rVV10": -1.69, "r²SCAN": -1.66, "PBEsol": -1.62, "LDA": -1.73, "HSE06": -1.72}, "e31_C_per_m2": {"r²SCAN+rVV10": -2.32, "r²SCAN": -2.84, "PBEsol": -2.29, "LDA": -1.82, "HSE06": -3.07}, "e32_C_per_m2": {"r²SCAN+rVV10": -1.7, "r²SCAN": -1.79, "PBEsol": -1.63, "LDA": -1.52, "HSE06": -1.79}, "e15_C_per_m2": {"r²SCAN+rVV10": -0.34, "r²SCAN": -0.44, "PBEsol": -0.34, "LDA": -0.24, "HSE06": -0.5}, "e24_C_per_m2": {"r²SCAN+rVV10": 0.63, "r²SCAN": 0.6, "PBEsol": 0.66, "LDA": 0.69, "HSE06": 0.48}, "d33_pm_per_V": {"r²SCAN+rVV10": -2.6, "r²SCAN": -2.2, "PBEsol": -2.5, "LDA": -3.1, "HSE06": -2.4}, "d31_pm_per_V": {"r²SCAN+rVV10": -5.5, "r²SCAN": -8.5, "PBEsol": -5.7, "LDA": -3.3, "HSE06": -10.3}, "d32_pm_per_V": {"r²SCAN+rVV10": -1.6, "r²SCAN": -1.4, "PBEsol": -1.6, "LDA": -1.5, "HSE06": -1.0}, "d15_pm_per_V": {"r²SCAN+rVV10": -4.0, "r²SCAN": -5.7, "PBEsol": -4.3, "LDA": -2.8, "HSE06": -6.7}, "d24_pm_per_V": {"r²SCAN+rVV10": 7.0, "r²SCAN": 6.9, "PBEsol": 8.1, "LDA": 7.8, "HSE06": 5.4}, "d33f_pm_per_V": {"r²SCAN+rVV10": -4.54, "r²SCAN": -4.47, "PBEsol": -4.55, "LDA": -4.68, "HSE06": -4.55}, "C11_C22_C33_GPa": {"r²SCAN+rVV10": [340, 386, 372], "r²SCAN": [296, 381, 372], "PBEsol": [323, 368, 356], "LDA": [373, 389, 370], "HSE06": [275, 388, 378]}, "C23_C13_C12_GPa": {"r²SCAN+rVV10": [127, 95, 135], "r²SCAN": [124, 80, 117], "PBEsol": [125, 95, 131], "LDA": [134, 115, 155], "HSE06": [124, 69, 109]}, "C44_C55_C66_GPa": {"r²SCAN+rVV10": [89, 85, 125], "r²SCAN": [87, 77, 118], "PBEsol": [82, 78, 116], "LDA": [88, 88, 127], "HSE06": [89, 73, 116]}, "Hill_bulk_and_shear_moduli_GPa": {"r²SCAN+rVV10": [201, 107], "r²SCAN": [185, 102], "PBEsol": [193, 100], "LDA": [215, 108], "HSE06": [179, 102]}, "gap_eV": {"r²SCAN+rVV10": 4.1, "r²SCAN": 4.11, "PBEsol": 3.58, "LDA": 3.58, "HSE06": 5.28}, "lattice_constants_A": {"r²SCAN+rVV10": [5.251, 5.024, 5.062], "r²SCAN": [5.272, 5.036, 5.078], "PBEsol": [5.247, 5.023, 5.059], "LDA": [5.198, 4.985, 5.015], "HSE06": [5.268, 5.03, 5.073]}, "what_explains_them_in_r²SCAN+rVV10": {"volume_per_cation_site_A3": 33.38, "density_g_per_cm3": 8.461, "by_element": {"In": {"coordination": 6.5, "bond_A": 2.192, "bader_charge_e": 2.03, "mean_born_charge_e": 3.68, "shift_against_O_pm_per_MV_per_cm": 0.8, "shift_against_O_pm_per_percent_of_strain": -1.46}, "Hf": {"coordination": 6.7, "bond_A": 2.131, "bader_charge_e": 2.73, "mean_born_charge_e": 5.26, "shift_against_O_pm_per_MV_per_cm": 0.8, "shift_against_O_pm_per_percent_of_strain": -1.14}, "Zr": {"coordination": 6.7, "bond_A": 2.142, "bader_charge_e": 2.69, "mean_born_charge_e": 5.35, "shift_against_O_pm_per_MV_per_cm": 0.81, "shift_against_O_pm_per_percent_of_strain": -1.2}, "Ta": {"coordination": 6.5, "bond_A": 2.04, "bader_charge_e": 3.04, "mean_born_charge_e": 6.25, "shift_against_O_pm_per_MV_per_cm": 0.71, "shift_against_O_pm_per_percent_of_strain": -1.01}, "O": {"coordination": 3.3, "bond_A": 2.125, "bader_charge_e": -1.33, "mean_born_charge_e": -2.61}}, "largest_shear_stress_that_the_held_shape_leaves_GPa": 0.4, "anions'_mean_polar_shift_A": 0.283, "effective_polar_frequency_per_cm": 303, "ions'_part_of_the_permittivity_33": {"linear": 19.5, "between fields of ±1 MV/cm": 19.5}, "with_the_ions_clamped": {"e33_C_per_m2": 0.62, "C33_GPa": 436}, "ions'_part_of_e33_C_per_m2": {"linear": -2.31, "between strains of ±0.5%": -2.31}}}, "tetragonal (P4₂/nmc)": {"mean_static_permittivity": {"r²SCAN+rVV10": 59.9, "r²SCAN": 54.4, "PBEsol": 65.9, "LDA": 46.9}, "static_permittivity's_principal_values": {"r²SCAN+rVV10": [18.8, 67.0, 93.9], "r²SCAN": [18.4, 48.4, 96.3], "PBEsol": [20.2, 67.0, 110.6], "LDA": [19.6, 55.1, 66.0]}, "mean_optical_permittivity": {"r²SCAN+rVV10": 4.92, "r²SCAN": 4.84, "PBEsol": 5.38, "LDA": 5.4}, "Hill_bulk_and_shear_moduli_GPa": {"r²SCAN+rVV10": [170, 54]}, "gap_eV": {"r²SCAN+rVV10": 4.23, "r²SCAN": 4.38, "PBEsol": 3.64, "LDA": 3.59}, "lattice_constants_A": {"r²SCAN+rVV10": [5.227, 5.065, 5.076], "r²SCAN": [5.308, 5.071, 5.095], "PBEsol": [5.213, 5.061, 5.075], "LDA": [5.15, 5.024, 5.034]}, "share_of_Hf_and_Zr_with_eight_bonds_of_those_that_vacancies_allow": {"r²SCAN+rVV10": 0.75, "r²SCAN": 0.54, "PBEsol": 0.62, "LDA": 0.75}, "no_value": {"HSE06": "It relaxed to a structure nearer to the Pbcn phase. It ended 0.08 Å rms from the pure Pbcn phase, with 0 atoms over 0.7 Å from its sites, and 0% of the way to the monoclinic phase."}, "what_explains_them_in_r²SCAN+rVV10": {"volume_per_cation_site_A3": 33.6, "density_g_per_cm3": 8.408, "by_element": {"In": {"coordination": 5.8, "bond_A": 2.168, "bader_charge_e": 2.03, "mean_born_charge_e": 3.62, "shift_against_O_pm_per_MV_per_cm": 11.47}, "Hf": {"coordination": 6.4, "bond_A": 2.128, "bader_charge_e": 2.74, "mean_born_charge_e": 5.31, "shift_against_O_pm_per_MV_per_cm": 15.78}, "Zr": {"coordination": 6.4, "bond_A": 2.137, "bader_charge_e": 2.69, "mean_born_charge_e": 5.37, "shift_against_O_pm_per_MV_per_cm": 17.54}, "Ta": {"coordination": 5.6, "bond_A": 1.996, "bader_charge_e": 3.02, "mean_born_charge_e": 6.16, "shift_against_O_pm_per_MV_per_cm": 11.81}, "O": {"coordination": 3.1, "bond_A": 2.114, "bader_charge_e": -1.33, "mean_born_charge_e": -2.61}}, "largest_shear_stress_that_the_held_shape_leaves_GPa": 0.3, "anions'_mean_tetragonal_shift_along_a_b_c_A": [0.31, 0.05, 0.02], "effective_polar_frequency_per_cm": 175, "ions'_part_of_the_permittivity_33": {"linear": 88.3, "between fields of ±1 MV/cm": 346.9}}}, "monoclinic (P2₁/c)": {"mean_static_permittivity": {"r²SCAN+rVV10": 19.2, "r²SCAN": 19.6, "PBEsol": 20.2, "LDA": 19.2, "HSE06": 19.0}, "static_permittivity's_principal_values": {"r²SCAN+rVV10": [15.5, 20.4, 21.6], "r²SCAN": [15.9, 20.7, 22.2], "PBEsol": [16.4, 21.3, 22.9], "LDA": [15.5, 20.3, 21.7], "HSE06": [15.6, 19.8, 21.4]}, "mean_optical_permittivity": {"r²SCAN+rVV10": 4.8, "r²SCAN": 4.76, "PBEsol": 5.22, "LDA": 5.23, "HSE06": 4.43}, "Hill_bulk_and_shear_moduli_GPa": {"r²SCAN+rVV10": [166, 91]}, "gap_eV": {"r²SCAN+rVV10": 3.88, "r²SCAN": 3.86, "PBEsol": 3.33, "LDA": 3.33, "HSE06": 5.01}, "lattice_constants_A": {"r²SCAN+rVV10": [5.262, 5.097, 5.197], "r²SCAN": [5.312, 5.124, 5.187], "PBEsol": [5.279, 5.104, 5.185], "LDA": [5.216, 5.056, 5.155], "HSE06": [5.317, 5.129, 5.167]}, "what_explains_them_in_r²SCAN+rVV10": {"angles_deg": [90.0, 90.0, 98.9], "volume_per_cation_site_A3": 34.44, "density_g_per_cm3": 8.203, "by_element": {"In": {"coordination": 6.5, "bond_A": 2.185, "bader_charge_e": 2.03, "mean_born_charge_e": 3.64, "shift_against_O_pm_per_MV_per_cm": 0.6}, "Hf": {"coordination": 6.7, "bond_A": 2.128, "bader_charge_e": 2.72, "mean_born_charge_e": 5.21, "shift_against_O_pm_per_MV_per_cm": 0.55}, "Zr": {"coordination": 6.7, "bond_A": 2.137, "bader_charge_e": 2.68, "mean_born_charge_e": 5.27, "shift_against_O_pm_per_MV_per_cm": 0.57}, "Ta": {"coordination": 6.5, "bond_A": 2.041, "bader_charge_e": 3.04, "mean_born_charge_e": 6.23, "shift_against_O_pm_per_MV_per_cm": 0.56}, "O": {"coordination": 3.4, "bond_A": 2.124, "bader_charge_e": -1.33, "mean_born_charge_e": -2.58}}, "largest_shear_stress_that_the_held_shape_leaves_GPa": 0.5, "effective_polar_frequency_per_cm": 339, "ions'_part_of_the_permittivity_33": {"linear": 15.5, "between fields of ±1 MV/cm": 15.5}}}}, "changes": {"from": "Hf0.5Zr0.5O2, stress-free", "the polar phase's mean static permittivity": {"r²SCAN+rVV10": 0.5, "r²SCAN": 0.8, "PBEsol": 0.8, "LDA": 0.6, "HSE06": 1.1, "methods_agree_on_the_sign": "yes"}, "the polar phase's e33, in C/m²": {"r²SCAN+rVV10": -0.17, "r²SCAN": -0.29, "PBEsol": -0.18, "LDA": -0.12, "HSE06": -0.37, "methods_agree_on_the_sign": "yes"}, "the polar phase's d33 with its plane clamped, in pm/V": {"r²SCAN+rVV10": -0.66, "r²SCAN": -0.99, "PBEsol": -0.73, "LDA": -0.52, "HSE06": -1.23, "methods_agree_on_the_sign": "yes"}, "the tetragonal phase's mean static permittivity": {"r²SCAN+rVV10": -0.3, "r²SCAN": -22.9, "PBEsol": 2.5, "LDA": 0.7, "methods_agree_on_the_sign": "no"}, "the monoclinic phase's mean static permittivity": {"r²SCAN+rVV10": 0.7, "r²SCAN": 0.8, "PBEsol": 0.8, "LDA": 0.7, "HSE06": 0.9, "methods_agree_on_the_sign": "yes"}}, "r²SCAN+rVV10_structure_of_the_polar_phase": {"cell_A": [[10.501, 0.0, 0.0], [0.0, 10.049, 0.0], [0.0, 0.0, 10.124]], "fractional_positions": {"In": "0.9846 0.9944 0.9954; 0.5126 0.7524 0.7447; 0.4802 0.4970 0.4978; 0.2340 0.2510 0.9955", "Hf": "0.9821 0.9918 0.4998; 0.0137 0.7614 0.2481; 0.9852 0.4936 0.4991; 0.0171 0.2585 0.7474; 0.7315 0.7595 0.5007; 0.7350 0.2595 0.4997; 0.5162 0.7594 0.2510; 0.4842 0.4914 0.0019; 0.5158 0.2600 0.7508; 0.2650 0.9914 0.2473; 0.2354 0.7590 0.0022; 0.2340 0.7618 0.5022", "Zr": "0.0128 0.7595 0.7485; 0.9875 0.4922 0.9999; 0.0196 0.2562 0.2494; 0.7633 0.9903 0.7520; 0.7667 0.9908 0.2502; 0.7341 0.7603 0.0017; 0.7671 0.4931 0.2488; 0.7346 0.2574 0.0025; 0.4840 0.9887 0.9989; 0.4856 0.9910 0.5047; 0.2651 0.9892 0.7523; 0.2348 0.2580 0.5031", "Ta": "0.7678 0.4901 0.7500; 0.5168 0.2597 0.2515; 0.2675 0.4907 0.7532; 0.2662 0.4909 0.2498", "O": "0.8650 0.8492 0.8710; 0.8815 0.8558 0.6232; 0.8672 0.8552 0.3757; 0.8794 0.8513 0.1277; 0.9327 0.5836 0.8111; 0.8145 0.5886 0.5777; 0.9344 0.5920 0.3215; 0.8163 0.5876 0.0676; 0.8608 0.3597 0.8703; 0.8862 0.3586 0.6246; 0.8654 0.3585 0.3763; 0.8864 0.3568 0.1236; 0.9291 0.0939 0.8096; 0.8138 0.0902 0.5643; 0.9326 0.0903 0.3212; 0.8099 0.0897 0.0712; 0.6188 0.8890 0.8751; 0.6337 0.8998 0.6214; 0.6165 0.8975 0.3736; 0.6304 0.8940 0.1261; 0.6885 0.6434 0.8183; 0.5667 0.6678 0.5577; 0.6835 0.6606 0.3185; 0.5655 0.6583 0.0699; 0.6164 0.3969 0.8757; 0.6460 0.3933 0.6331; 0.6088 0.3876 0.3743; 0.6335 0.3923 0.1282; 0.6781 0.1584 0.8256; 0.5651 0.1657 0.5704; 0.6809 0.1666 0.3145; 0.5607 0.1646 0.0804; 0.3627 0.8563 0.8791; 0.3773 0.8562 0.6235; 0.3665 0.8590 0.3737; 0.3847 0.8496 0.1257; 0.4250 0.5826 0.8228; 0.3080 0.5925 0.5847; 0.4254 0.5897 0.3069; 0.3115 0.5840 0.0747; 0.3642 0.3588 0.8747; 0.3808 0.3578 0.6297; 0.3612 0.3559 0.3671; 0.3932 0.3587 0.1333; 0.4332 0.0919 0.8197; 0.3170 0.0893 0.5667; 0.4373 0.1022 0.3176; 0.3185 0.0810 0.0716; 0.1182 0.8869 0.8751; 0.1305 0.8965 0.6239; 0.1152 0.8903 0.3758; 0.1396 0.8869 0.1303; 0.1841 0.6496 0.8171; 0.0642 0.6640 0.5634; 0.1866 0.6506 0.3158; 0.0631 0.6625 0.0656; 0.1190 0.3993 0.8699; 0.1368 0.4016 0.6274; 0.1214 0.4000 0.3750; 0.1396 0.4037 0.1308; 0.1804 0.1597 0.8056; 0.0625 0.1666 0.5637; 0.1848 0.1573 0.3230; 0.0659 0.1643 0.0753"}}, "notes_on_the_results": {"doubts": ["In every method the tetragonal cell has distorted with the cell's own period, and only 54 to 75% of the Hf and Zr that could have eight bonds keep them. That can halve its permittivity.", "The tetragonal phase's ions don't respond linearly to fields of ±1 MV/cm in r²SCAN+rVV10, so its linear values may hold only for much smaller ones."]}, "run_times": ["one phase's search with PET-MAD, and its r²SCAN+rVV10 relaxations in our DFT code, 6 runs (96 atoms): 235 to 1,498 s each on 8 vCPUs (AMD EPYC).", "r²SCAN+rVV10 relaxations and responses to fields and strains, for 3 phases, in our DFT code (96 atoms): 242 s on one H200.", "the phases relaxed again in r²SCAN, in our DFT code, with steps from PET-MAD (96 atoms): 323 s on 8 vCPUs (AMD EPYC).", "r²SCAN relaxations and responses to fields and strains, for 3 phases, in our DFT code (96 atoms): 130 s on one H200.", "the phases relaxed again in PBEsol, in our DFT code, with steps from PET-MAD (96 atoms): 191 s on 8 vCPUs (AMD EPYC).", "PBEsol relaxations and responses to fields and strains, for 3 phases, in our DFT code (96 atoms): 108 s on one H200.", "the phases relaxed again in LDA, in our DFT code, with steps from PET-MAD (96 atoms): 174 s on 8 vCPUs (AMD EPYC).", "LDA relaxations and responses to fields and strains, for 3 phases, in our DFT code (96 atoms): 91 s on one H200.", "HSE06 relaxations and responses to fields and strains, for 3 phases, in our DFT code (96 atoms): 478 s on one H200."]}